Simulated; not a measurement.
{"capacitor": "A film of polar (Pca2₁) Hf₀.₅Zr₀.₅O₂ (111), 6 cation planes thick, at the polar bulk's lattice, between Ru(0001) electrodes, with 1/4 O removed for each outermost cation at the top face", "model": "It's a periodic stack at 0 K, which starts as one domain with abrupt, coherent interfaces, though the search may move their outermost anions. One slab of the electrode joins the film's top to the next image's bottom, which shorts the capacitor. The cell's area is 45.3 Å², each plane has 4 of the film's cations, and the electrodes are strained onto it. The alloy is one ordered arrangement, with the same composition in every layer, so its gap can differ from a random alloy's. Unless a change is named, the film starts stoichiometric, with each face ending in a whole plane of O, one for each outermost cation. Its polar axis is at about 55° to its normal. Polarisation is counted from the cubic fluorite's, with every O kept between its two planes of cations.", "method": "Plane-wave PAW DFT in VASP 6.6.1 at 520 eV, with 4 irreducible k-points, Gaussian smearing of 0.15 eV and no spin. For each face the learned potential PET-MAD proposed structures, from a basin-hopping search of the registry and the outermost atoms' places, at one orientation of the electrode. Where it found several low ones, they were ranked by three DFT steps each, in a film of 4 cation planes whose middle was held as in the bulk. The whole stack's atoms and its third cell vector were then relaxed in r²SCAN+rVV10, with PET-MAD proposing the steps. Every other method is a single point on that structure. A barrier is the distance from the Fermi level to the film's band edge, extrapolated to its outermost cations along the straight line of the electrostatic potential at its middle's atoms, whose slope is the field. In a polar (001) fluorite that line is fitted with a tail from each face, which falls to 31% a plane, so its field is the one that the middle would have without the faces' distortions. r²SCAN+rVV10's edges are those of a crystal that repeats the film's middle, on a Γ-centred mesh and without spin–orbit coupling. Each other method's edges are those, moved by its difference from r²SCAN+rVV10 in the bulk. r²SCAN+rVV10, PBEsol, LDA and RPBE, whose gaps are too small, are each self-consistent in the whole stack, as is TASK, whose gap is wider. The values with HSE06's edges keep r²SCAN+rVV10's potential and Fermi level in the stack. The polarisation is the Berry phase of the crystal that repeats the middle, and the displacement field adds the electrons' response to the film's field, by PBEsol's optical permittivity. A layer's offset is null where it lacks a fifth or more of the bulk's anions. A contact is a pair within 1.2 times the sum of its covalent radii, and isn't a bond where anions lie between two metals.", "known_errors": "These ideal interfaces miss our marks against measured ones, which are rough, oxidised and full of defects. Our 52 barriers with HSE06's edges are a mean of 0.6 eV (28%) off, counting three that we couldn't calculate as wholly wrong, and their changes between electrodes 0.47 eV (94%), with 71% of signs right. In GaN the Fermi level always came out too near the valence band, by up to 1.2 eV. In our own tests, HSE06 in the whole stack differed from its edges alone by a mean of 0.15 eV, and by up to 0.7 (25%). An electrode twice as thick moved two stacks' barriers by up to 0.07 eV (3%), and Quantum ESPRESSO matched VASP's PBEsol barriers to a mean of 0.01 eV (under 1%). The barriers' changes on switching also miss our mark. Eight are a mean of 0.7 eV (130%) from measured ones, which is worse than guessing no change. SrRuO₃'s screening length on BaTiO₃ is 2.1 and 3.4 times two measured ones. An electrode twice as thick moved two stacks' changes by 0.05 eV (14 and 10%). The four built-in voltages that we checked against measurements were a mean of 1.3 V (about 190%) off, and two had the wrong sign. These energies have no measured values to be checked against. Faces of nearly the same energy can have very different barriers, and the search can miss a lower one. Between HfO₂, Hf₀.₅Zr₀.₅O₂ and ZrO₂ on one electrode, beyond the usual shift between those films, 30% of the barriers differed by over 0.25 eV (14% of their mean), and the worst by 2.5 eV, which can reverse the change on switching. So such a difference may come from the face that was found, and not from the film or electrode.", "numerical_checks": {"polarised_upwards": "The relaxation took 5 DFT points, and left a largest force of 0.025 eV/Å. A single point with spin ended with no moment over 0.05 µB. A finer k-mesh moves PBEsol's barriers by up to 0.002 eV (0.1% of its gap), and the voltage across the film from 0.061 to 0.059 V (by 3%).", "polarised_downwards": "The relaxation took 6 DFT points, and left a largest force of 0.018 eV/Å. A single point with spin, repeated with a tighter tolerance as it hadn't settled, ended with no moment over 0.05 µB. A finer k-mesh moves PBEsol's barriers by up to 0.004 eV (0.1% of its gap), and the voltage across the film from -0.337 to -0.330 V (by 2%)."}, "the_film's_bulk": {"lattice": "stress-free", "atoms_in_its_cell": 12, "that_cell's_r²SCAN+rVV10_edges_A": [5.245, 5.035, 5.057], "angles_deg": [90.0, 90.0, 90.0], "gaps_eV": {"r²SCAN+rVV10": 4.59, "PBEsol": 4.03, "LDA": 3.97, "RPBE": 4.14, "TASK": 5.33, "HSE06": 5.75}, "the_polar_phase's_r²SCAN+rVV10_polarisation_across_the_film_uC_per_cm2": 31.9, "its_PBEsol_optical_permittivity": 5.31}, "the_electrodes": {"crystal": "hcp Ru", "face": "Ru(0001)", "r²SCAN+rVV10_bulk_a_b_c_A": [2.699, 2.699, 4.255], "principal_strains_to_fit_the_film_percent": [2.6, -0.1], "atomic_planes": 6, "atoms_in_its_first_plane": {"Ru": 7}}, "on_switching": {"about": "Each polarity has its own lowest interfaces, so these include any change in their bonding or registry, which a real electrode may not follow. The effective screening length is ε₀ times the barrier's change over the displacement field's, and is negative where that bonding outweighs the imperfect screening.", "the_bottom_electrode": {"electron_barrier_with_the_polarisation_pointing_away_less_towards_it_eV": {"r²SCAN+rVV10": -0.24, "PBEsol": -0.22, "LDA": -0.21, "RPBE": -0.21, "TASK": -0.25, "the_methods_agree_in_sign": "yes", "PBEsol_on_a_finer_k-mesh": -0.21}, "r²SCAN+rVV10_effective_screening_length_A": -0.031}, "the_top_electrode": {"electron_barrier_with_the_polarisation_pointing_away_less_towards_it_eV": {"r²SCAN+rVV10": -0.19, "PBEsol": -0.18, "LDA": -0.18, "RPBE": -0.19, "TASK": -0.2, "the_methods_agree_in_sign": "yes", "PBEsol_on_a_finer_k-mesh": -0.17}, "r²SCAN+rVV10_effective_screening_length_A": -0.024}, "built-in_voltage_as_the_top's_electron_barrier_less_the_bottom's_interpolated_to_no_displacement_field_V": {"r²SCAN+rVV10": -0.14, "PBEsol": -0.13, "LDA": -0.13, "RPBE": -0.13, "TASK": -0.15, "the_methods_agree_in_sign": "yes"}, "mean_of_the_two_electron_barriers_upwards_less_downwards_eV": {"r²SCAN+rVV10": -0.02, "PBEsol": -0.02, "LDA": -0.01, "RPBE": -0.01, "TASK": -0.03, "the_methods_agree_in_sign": "too close to tell"}, "energy_polarised_upwards_less_downwards_J_per_m2": {"r²SCAN+rVV10": 0.1, "PBEsol": 0.1, "LDA": 0.11, "RPBE": 0.06, "the_methods_agree_in_sign": "yes", "PBEsol_on_a_finer_k-mesh": 0.1}, "r²SCAN+rVV10_voltage_on_the_top_electrode_that_would_make_both_equally_stable_to_first_order_V": -0.15}, "what_the_change_does": {"about": "These are against the same capacitor with no change. The changed face was searched afresh, so they include any change in its reconstruction or registry, which can outweigh a small change's own effect. The O goes to O₂ at 0 K, with no zero-point energy or correction of the molecule's binding.", "without_the_change": "It stays polar, with 109% of the bulk's polarisation across its middle.", "polarised_upwards": {"outcome": "It stays polar, with 104% of the bulk's polarisation across its middle.", "shift_of_the_top's_electron_barrier_eV": {"r²SCAN+rVV10": -0.16, "PBEsol": -0.15, "LDA": -0.14, "RPBE": -0.14, "TASK": -0.18, "the_methods_agree_in_sign": "yes"}, "energy_of_the_change_eV_for_each_atom_removed": {"r²SCAN+rVV10": 4.14, "PBEsol": 3.8, "LDA": 4.23, "RPBE": 3.33, "the_methods_agree_in_sign": "yes", "PBEsol_on_a_finer_k-mesh": 3.77}}, "polarised_downwards": {"outcome": "It stays polar, with 111% of the bulk's polarisation across its middle.", "shift_of_the_top's_electron_barrier_eV": {"r²SCAN+rVV10": -0.14, "PBEsol": -0.14, "LDA": -0.14, "RPBE": -0.14, "TASK": -0.16, "the_methods_agree_in_sign": "yes"}, "energy_of_the_change_eV_for_each_atom_removed": {"r²SCAN+rVV10": 3.85, "PBEsol": 3.51, "LDA": 3.92, "RPBE": 3.16, "the_methods_agree_in_sign": "yes", "PBEsol_on_a_finer_k-mesh": 3.5}}}, "polarised_upwards": {"outcome": "It stays polar, with 104% of the bulk's polarisation across its middle.", "between_the_outermost_cation_planes_A": 14.76, "barriers_at_the_bottom_and_top_eV": {"HSE06's edges on r²SCAN+rVV10's line-up": {"for_electrons": [2.22, 2.29], "for_holes": [3.52, 3.45]}, "r²SCAN+rVV10": {"for_electrons": [1.8, 1.87], "for_holes": [2.79, 2.72]}, "PBEsol": {"for_electrons": [1.53, 1.59], "for_holes": [2.48, 2.42]}, "LDA": {"for_electrons": [1.48, 1.54], "for_holes": [2.48, 2.42]}, "RPBE": {"for_electrons": [1.6, 1.67], "for_holes": [2.53, 2.46]}, "TASK": {"for_electrons": [2.16, 2.22], "for_holes": [3.16, 3.1]}, "PBEsol_on_a_finer_k-mesh": {"for_electrons": [1.53, 1.59], "for_holes": [2.49, 2.43]}}, "upward_field_in_the_film_MV_per_cm": {"r²SCAN+rVV10": 0.5, "PBEsol": 0.4, "LDA": 0.4, "RPBE": 0.4, "TASK": 0.4}, "r²SCAN+rVV10_in_the_middle": {"upward_polarisation_of_its_structure_at_no_field_uC_per_cm2": 33.2, "upward_displacement_field_uC_per_cm2": 33.4, "strain_across_the_film_percent": 0.0}, "r²SCAN+rVV10_cation_planes_from_the_bottom": {"height_A": [0.0, 2.97, 5.92, 8.87, 11.82, 14.76], "cations'_offset_above_their_layer's_anions_A": [0.15, 0.18, 0.17, 0.17, 0.17, 0.22], "that_offset_in_the_bulk_A": [0.17, 0.17, 0.17, 0.17, 0.17, 0.17], "states_at_the_Fermi_level_per_eV_and_cation": [0.099, 0.0057, 0.0003, 0.0004, 0.0084, 0.17], "cations'_mean_Bader_charge_e": [2.57, 2.67, 2.67, 2.67, 2.67, 2.43]}, "r²SCAN+rVV10_interfaces": {"bottom": {"outermost_cations_to_the_electrode's_first_plane_A": 2.88, "that_plane's_buckling_A": 0.14, "outermost_non-metals'_heights_beyond_those_cations_A": {"O": [0.72, 0.79, 0.82, 0.97]}, "contacts_from_the_film_to_the_electrode": [{"pair": "O–Ru", "per_nm2": 11.0, "shortest_and_mean_A": [1.98, 2.18]}, {"pair": "Zr–Ru", "per_nm2": 17.7, "shortest_and_mean_A": [2.95, 3.43]}, {"pair": "Hf–Ru", "per_nm2": 15.5, "shortest_and_mean_A": [3.0, 3.43]}], "Bader_charge_of_the_electrode's_nearer_half_e_per_nm2": 1.3, "outermost_non-metals'_mean_Bader_charges_e": {"O": -1.24}, "search": "Of 192 structures relaxed on PET-MAD, no other was distinct and low enough to try in DFT."}, "top": {"outermost_cations_to_the_electrode's_first_plane_A": 2.67, "that_plane's_buckling_A": 0.17, "outermost_non-metals'_heights_beyond_those_cations_A": {"O": [-0.32, 0.54, 0.69]}, "contacts_from_the_film_to_the_electrode": [{"pair": "O–Ru", "per_nm2": 4.4, "shortest_and_mean_A": [2.05, 2.09]}, {"pair": "Zr–Ru", "per_nm2": 17.7, "shortest_and_mean_A": [2.79, 3.33]}, {"pair": "Hf–Ru", "per_nm2": 17.7, "shortest_and_mean_A": [2.87, 3.31]}], "Bader_charge_of_the_electrode's_nearer_half_e_per_nm2": -2.49, "outermost_non-metals'_mean_Bader_charges_e": {"O": -1.29}, "search": "PET-MAD relaxed 192 structures, and DFT tried 4. In J/m² over the chosen one they had 0.01, 0.00, 0.00, 0.02 in r²SCAN+rVV10, roughly, and -0.00, 0.00, 0.00, 0.05 on PET-MAD."}}, "r²SCAN+rVV10_structure": {"formula": "O47Hf12Zr12Ru42", "cell_A": [[-3.486, 6.227, 0.0], [-7.27, 0.0, 0.0], [0.768, -1.305, 30.741]], "only_these_atoms_are_printed": "those from 0.7 Å inside the outermost cations' planes to 3.7 Å outside", "atoms_x_y_z_A": "Ru -7.83 4.68 -2.94; Ru -5.80 2.93 -2.94; Ru -3.77 1.12 -2.91; Ru -6.30 0.35 -2.89; Ru -1.17 1.98 -2.87; Ru -3.25 3.81 -2.82; Ru -5.31 5.56 -2.80; O -7.80 4.43 -0.97; O -1.08 1.61 -0.82; O -5.64 1.06 -0.79; O -3.28 4.18 -0.72; O -5.45 5.33 -0.42; Hf -3.52 6.18 -0.10; Zr -5.19 3.17 -0.07; Zr -7.33 6.20 -0.04; Hf -8.94 3.22 0.20; O -3.51 2.00 0.54; O -5.04 5.51 14.13; O -8.66 3.50 14.44; Hf -6.78 4.31 14.62; Zr -3.25 4.32 14.76; Zr -1.05 1.31 14.77; Hf -4.91 1.37 14.89; O -6.58 0.17 15.30; O -5.08 3.42 15.45; Ru -3.42 1.33 17.34; Ru -6.19 0.38 17.38; Ru -7.58 4.90 17.41; Ru -8.20 2.27 17.42; Ru -5.49 3.18 17.45; Ru -4.99 5.80 17.46; Ru -2.89 4.01 17.51"}}, "polarised_downwards": {"outcome": "It stays polar, with 111% of the bulk's polarisation across its middle.", "between_the_outermost_cation_planes_A": 14.74, "barriers_at_the_bottom_and_top_eV": {"HSE06's edges on r²SCAN+rVV10's line-up": {"for_electrons": [2.46, 2.1], "for_holes": [3.28, 3.64]}, "r²SCAN+rVV10": {"for_electrons": [2.04, 1.67], "for_holes": [2.54, 2.91]}, "PBEsol": {"for_electrons": [1.75, 1.41], "for_holes": [2.26, 2.6]}, "LDA": {"for_electrons": [1.69, 1.36], "for_holes": [2.27, 2.6]}, "RPBE": {"for_electrons": [1.82, 1.48], "for_holes": [2.31, 2.65]}, "TASK": {"for_electrons": [2.41, 2.02], "for_holes": [2.9, 3.29]}, "PBEsol_on_a_finer_k-mesh": {"for_electrons": [1.74, 1.41], "for_holes": [2.27, 2.6]}}, "upward_field_in_the_film_MV_per_cm": {"r²SCAN+rVV10": -2.5, "PBEsol": -2.3, "LDA": -2.3, "RPBE": -2.3, "TASK": -2.6}, "r²SCAN+rVV10_in_the_middle": {"upward_polarisation_of_its_structure_at_no_field_uC_per_cm2": -35.4, "upward_displacement_field_uC_per_cm2": -36.6, "strain_across_the_film_percent": -0.1}, "r²SCAN+rVV10_cation_planes_from_the_bottom": {"height_A": [0.0, 2.93, 5.87, 8.82, 11.77, 14.74], "cations'_offset_above_their_layer's_anions_A": [-0.24, -0.18, -0.19, -0.19, -0.18, -0.07], "that_offset_in_the_bulk_A": [-0.17, -0.17, -0.17, -0.17, -0.17, -0.17], "states_at_the_Fermi_level_per_eV_and_cation": [0.13, 0.0066, 0.00037, 0.00031, 0.0066, 0.12], "nearest_phase_of_each_layer": ["polar downwards, but distorted", "polar downwards", "polar downwards", "polar downwards", "polar downwards", null], "cations'_mean_Bader_charge_e": [2.51, 2.67, 2.67, 2.67, 2.67, 2.5]}, "r²SCAN+rVV10_interfaces": {"bottom": {"outermost_cations_to_the_electrode's_first_plane_A": 2.79, "that_plane's_buckling_A": 0.15, "outermost_non-metals'_heights_beyond_those_cations_A": {"O": [-0.34, 0.65, 0.73, 0.79]}, "contacts_from_the_film_to_the_electrode": [{"pair": "O–Ru", "per_nm2": 6.6, "shortest_and_mean_A": [2.04, 2.09]}, {"pair": "Zr–Ru", "per_nm2": 17.7, "shortest_and_mean_A": [2.94, 3.4]}, {"pair": "Hf–Ru", "per_nm2": 13.3, "shortest_and_mean_A": [2.98, 3.29]}], "Bader_charge_of_the_electrode's_nearer_half_e_per_nm2": -0.8, "outermost_non-metals'_mean_Bader_charges_e": {"O": -1.27}, "search": "PET-MAD relaxed 192 structures, and DFT tried 4. In J/m² over the chosen one they had 0.00, 0.05, 0.06, 0.30 in r²SCAN+rVV10, roughly, and 0.00, 0.02, 0.09, 0.31 on PET-MAD."}, "top": {"outermost_cations_to_the_electrode's_first_plane_A": 2.73, "that_plane's_buckling_A": 0.13, "outermost_non-metals'_heights_beyond_those_cations_A": {"O": [0.61, 0.64, 0.73]}, "contacts_from_the_film_to_the_electrode": [{"pair": "O–Ru", "per_nm2": 8.8, "shortest_and_mean_A": [2.06, 2.2]}, {"pair": "Zr–Ru", "per_nm2": 17.7, "shortest_and_mean_A": [2.86, 3.32]}, {"pair": "Hf–Ru", "per_nm2": 15.5, "shortest_and_mean_A": [2.88, 3.3]}], "Bader_charge_of_the_electrode's_nearer_half_e_per_nm2": -0.54, "outermost_non-metals'_mean_Bader_charges_e": {"O": -1.26}, "search": "PET-MAD relaxed 192 structures, and DFT tried 4. In J/m² over the chosen one they had 0.00, 0.00, 0.01, 0.01 in r²SCAN+rVV10, roughly, and 0.00, 0.00, 0.03, 0.04 on PET-MAD."}}, "r²SCAN+rVV10_structure": {"formula": "O47Hf12Zr12Ru42", "cell_A": [[-3.486, 6.227, 0.0], [-7.27, 0.0, 0.0], [-1.528, -2.207, 30.692]], "only_these_atoms_are_printed": "those from 0.7 Å inside the outermost cations' planes to 3.7 Å outside", "atoms_x_y_z_A": "Ru -8.22 2.13 -2.86; Ru -6.13 0.37 -2.83; Ru -5.55 2.97 -2.81; Ru -2.93 3.87 -2.81; Ru -3.49 1.27 -2.78; Ru -7.67 4.80 -2.76; Ru -4.87 5.78 -2.71; O -5.75 2.81 -0.79; O -7.83 4.49 -0.73; O -4.27 6.07 -0.65; Hf -5.91 4.82 -0.08; Zr -9.73 4.89 -0.06; Zr -7.57 1.93 0.00; Hf -4.07 1.93 0.14; O -2.17 2.66 0.34; O -5.77 0.70 0.56; O -7.30 4.23 14.17; Hf -1.81 3.00 14.55; Zr -5.57 3.04 14.75; Zr -6.98 6.15 14.82; Hf -7.27 0.06 14.83; O -5.28 0.89 15.08; O -7.43 2.06 15.35; O -5.08 5.06 15.38; O -9.65 4.66 15.46; Ru -5.43 0.59 17.41; Ru -7.54 2.32 17.43; Ru -2.93 1.47 17.44; Ru -2.36 4.15 17.46; Ru -4.49 5.80 17.48; Ru -6.99 5.03 17.52; Ru -4.92 3.21 17.54"}}, "run_times": ["r²SCAN+rVV10 relaxation of the film's bulk crystal in VASP (12 atoms): 830 s on 32 vCPUs (AMD EPYC).", "r²SCAN+rVV10, PBEsol, LDA, RPBE, TASK band edges of the film's bulk crystal in VASP (12 atoms): 117 s on 32 vCPUs (AMD EPYC).", "HSE06 band edges of the film's bulk crystal in VASP (12 atoms): 3,415 s on 32 vCPUs (AMD EPYC).", "r²SCAN+rVV10 Berry phases and PBEsol optical permittivity of the film's bulk crystal in VASP (12 atoms): 938 s on 32 vCPUs (AMD EPYC).", "r²SCAN+rVV10 relaxation of an electrode's bulk crystal in VASP (2 atoms): 217 s on 16 vCPUs (AMD EPYC).", "r²SCAN+rVV10 relaxation and single points of a molecule in VASP (2 atoms): 313 s on 16 vCPUs (AMD EPYC).", "search for an interface's structure with the learned potential PET-MAD, 4 runs (77 to 78 atoms): 348 to 450 s each on 32 vCPUs (AMD EPYC).", "first relaxation of a capacitor with the learned potential PET-MAD, 15 runs (89 to 114 atoms): 13 to 27 s each on 8 vCPUs (AMD EPYC, Intel Xeon).", "r²SCAN+rVV10 relaxation of a capacitor in VASP, with steps from PET-MAD, 15 runs (89 to 114 atoms): 1,007 to 5,192 s each on 32 vCPUs (AMD EPYC, Intel Xeon).", "r²SCAN+rVV10 single point of a capacitor in VASP, with Bader charges by critic2, 3 runs (113 to 114 atoms): 701 to 1,217 s each on 32 vCPUs (AMD EPYC, Intel Xeon).", "PBEsol, LDA, RPBE single points of a capacitor in VASP, 3 runs (113 to 114 atoms): 815 to 1,031 s each on 32 vCPUs (AMD EPYC).", "PBEsol single point of a capacitor in VASP, 3 runs (113 to 114 atoms): 905 to 1,480 s each on 32 vCPUs (AMD EPYC, Intel Xeon).", "r²SCAN+rVV10 single point of a capacitor with spin in VASP, 3 runs (113 to 114 atoms): 1,820 to 2,527 s each on 32 vCPUs (AMD EPYC, Intel Xeon).", "TASK single point of a capacitor in VASP, 3 runs (113 to 114 atoms): 727 to 1,569 s each on 32 vCPUs (AMD EPYC, Intel Xeon).", "r²SCAN+rVV10 band edges and Berry phase of a crystal that repeats the film's middle in VASP, 3 runs (12 atoms): 73 to 88 s each on 32 vCPUs (AMD EPYC).", "tighter r²SCAN+rVV10 single point of a capacitor with spin in VASP (113 atoms): 5,095 s on 32 vCPUs (AMD EPYC)."]}